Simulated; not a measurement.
{"formula": "Rb2TeOF4", "space_group": "Cmcm", "property": "spin–orbit splittings at the band edges", "method": {"name": "r²SCAN with spin–orbit coupling", "program": "dft", "known_error": "In our tests on 11 semiconductors with no atom heavier than tellurium, r²SCAN's split-off energies were typically 5% under the measured ones (in Carrier and Wei, arXiv:cond-mat/0403409), while its gaps are usually too narrow, and its spin splittings have had only one test against measurement (Sakano et al., arXiv:1205.3005)."}, "notes": ["The bands, and so the gap, were made self-consistent with spin–orbit coupling, with no atom moved.", "The crystal has an inversion, which with time reversal keeps every level twofold, so no band's spins are split.", "Coordinates of k are in the reciprocal axes of the conventional cell.", "The remaining notes are on the crystal's structure and ground state.", "The gap of a halide in r²SCAN is typically 25 to 35% too narrow, by our tests."], "values": {"r²SCAN_gap_without_the_coupling_eV": 5.6, "r²SCAN_gap_with_the_coupling_eV": 5.53, "valence_top_at": "near k = (0.5, 0, 0)", "conduction_bottom_at": "near k = (0, 1, 0.25)", "valence_spin_splitting_meV": 0, "valence_spin_splitting_coefficient_α_eV_Å": 0, "conduction_spin_splitting_meV": 0, "conduction_spin_splitting_coefficient_α_eV_Å": 0}, "structure": {"cell": {"a": 6.435, "b": 13.847, "c": 6.902}, "sites": [["Rb", "4c", 0, 0.0578, 0.25], ["Rb", "4c", 0, 0.7428, 0.25], ["Te", "4c", 0, 0.3932, 0.25], ["O", "4c", 0, 0.2636, 0.25], ["F", "16h", 0.2335, 0.3896, 0.042]], "relaxed_in": "r²SCAN", "starting_structure": "a calculated one, made by putting other elements into a structure from the Materials Project or the Crystallography Open Database and relaxing it with the learned potential PET-OMat"}, "ground_state": {"method": "r²SCAN", "program": "dft", "energy_above_hull_meV_per_atom": 0, "magnetic_order": "none"}, "notes_on_the_results": {"notes": ["Without the coupling, neither edge is a threefold level that lies clear of the other bands, so no split-off energy is given."]}, "run_times": {"this_property": ["r²SCAN+SOC single point with band energies (16 atoms, 36 k-points, with a search for the band edges over many further k-points): 10 s on 16 vCPUs (AMD EPYC)."]}}